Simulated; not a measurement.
{"formula": "Ba2Co4Ge3As", "space_group": "Amm2", "property": "Bader charges", "method": {"name": "r²SCAN, with Bader's analysis of the density", "program": "our DFT code", "known_error": "In our tests on over 100 crystals, our DFT code's and VASP's mean charges of an element differed by 0.01 e in the median, and by about 0.3 e at most, in perchlorates, where our DFT code's match a calculation with all the electrons."}, "notes": ["A Bader charge is not an oxidation state: in a salt it's usually smaller, and in an alloy it also counts how the atoms share the space.", "Our own script averages the atoms' charges, and gives any maximum of the density on a bond between two like atoms of a non-metal or metalloid to those atoms.", "Electrons between the atoms, as in an electride, count as an atom's unless the density has a maximum there.", "The remaining notes are on the crystal's structure and ground state.", "r²SCAN puts the magnetic metals Cr, Fe and Co too low in energy beside many of their compounds, so one that has been made can seem unstable, most of all where that element is among its competing phases.", "r²SCAN can give a metal moments that are too large, or that the real one lacks, and can choose the wrong order."], "values": {"mean_charges_e": {"Ba": 1.29, "Co": 0.0, "Ge": -0.58, "As": -0.83}, "mean_basin_volumes_Å3": {"Ba": 26.2, "Co": 14.4, "Ge": 23.0, "As": 23.9}}, "structure": {"cell": {"a": 5.71, "b": 5.773, "c": 12.304}, "sites": [["Ba", "2a", 0, 0, 0], ["Ba", "2b", 0.5, 0, 0.5016], ["Co", "8f", 0.2509, 0.247, 0.249], ["Ge", "2a", 0, 0, 0.3457], ["Ge", "2a", 0, 0, 0.655], ["Ge", "2b", 0.5, 0, 0.8432], ["As", "2b", 0.5, 0, 0.1529]], "relaxed_in": "r²SCAN", "starting_structure": "a calculated one, made by putting other elements into a structure from the Materials Project or the Crystallography Open Database and relaxing it with the learned potential PET-OMat"}, "ground_state": {"method": "r²SCAN", "program": "our DFT code", "energy_above_hull_meV_per_atom": 71, "magnetic_order": "antiferromagnetic"}, "run_times": {"this_property": ["Our DFT code, r²SCAN single point with Bader charges (20 atoms, 252 k-points, spin-polarised): 4.2 min on 16 vCPUs (AMD EPYC)."]}}